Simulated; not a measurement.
{"formula": "NaTlMnBr6", "space_group": "P312", "property": "magnetic ordering temperature, exchange couplings and magnons", "method": {"name": "r²SCAN+U+rVV10 (U = 1.7 eV on Mn) fit to collinear orders' energies, with a classical Monte Carlo", "program": "The DFT code and UppASD 6.0.2", "known_error": "On oxides and fluorides with a U it was mostly too low, and came within a quarter of the measured ordering temperature for 7 of 9 in our first test but only 1 of 11 in a second, where it gave 0.1 to 2 times the measured one, and it was far too high for a ferromagnetic iodide."}, "notes": ["These values belong to the calculated collinear order, which may well not be the real one, and another order would have others.", "The couplings are from the energies of collinear orders, with the relaxed crystal held. 14 runs were made, in cells of up to 36 atoms. The k-meshes have 20 to 48 points.", "The model leaves out anisotropy, which can hold a collinear order against a small gain.", "The Curie–Weiss temperature is much rougher than an ordering temperature, and can have the wrong sign where couplings compete.", "A coupling's neighbours are the number of such pairs that an atom of its first site has, on average.", "With the same couplings, quantum spins S would have mean-field and Curie–Weiss temperatures (S + 1)/S times as large as these classical ones.", "With a U the couplings and magnons may still be too strong. Classical spins order too low, which can hide that in the temperature.", "The values leave out spin–orbit coupling.", "The remaining notes are on the crystal's structure and ground state.", "In our tests on five chlorides and bromides, the gap in r²SCAN with a U was up to 1.5 eV too narrow.", "r²SCAN+U+rVV10 can choose the wrong magnetic order, or give one to a crystal that really has none."], "caution": "Some of these results are doubtful; see the notes after them.", "values": {"neel_temperature_K": null, "mean_field_temperature_K": null, "curie_weiss_temperature_K": -68, "model_keeps_the_order": false, "magnon_bandwidth_meV": null, "mean_spins_with_what_they_induce_μB": {"Mn": 5.0}, "chief_couplings": [{"pair": "Mn–Mn", "distance_Å": 6.2, "neighbours": 2, "spins": "opposed", "J_meV": -2.47}, {"pair": "Mn–Mn", "distance_Å": 6.88, "neighbours": 6, "spins": "67% opposed", "J_meV": -1.13}, {"pair": "Mn–Mn", "distance_Å": 9.26, "neighbours": 6, "spins": "33% opposed", "J_meV": -1.08}, {"pair": "Mn–Mn", "distance_Å": 9.26, "neighbours": 6, "spins": "33% opposed", "J_meV": 0.08}]}, "structure": {"cell": {"a": 6.882, "c": 6.198}, "sites": [["Na", "1a", 0, 0, 0], ["Tl", "1d", "1/3", "2/3", 0.5], ["Mn", "1e", "2/3", "1/3", 0], ["Br", "6l", 0.3501, 0.0138, 0.7468]], "relaxed_in": "r²SCAN+U+rVV10 (U = 1.7 eV on Mn)", "starting_structure": "a calculated one from the Alexandria database"}, "ground_state": {"method": "r²SCAN+U+rVV10", "program": "dft", "energy_above_hull_meV_per_atom": 68, "magnetic_order": "antiferromagnetic"}, "notes_on_the_results": {"notes": ["They are fitted to E = −Σ J e·e over pairs of unit vectors, so a positive J favours parallel spins. There are 4 couplings, out to 9.3 Å, which take in those of longer bonds. The fit misses the energies by 0.06 meV per spin, where those energies span 12 meV per spin. One of the orders lies 0.78 meV per spin below the calculated order.", "All of one atom's couplings add up to: Mn +5.20 meV. In such a sum each counts as positive where it favours this order. In the model, parallel spins lie 11 meV per spin above this order, with the structure held.", "Cooled in UppASD, the model ends in a spiral or canted state, 2.3 meV per spin below this order. That gain is 46.4% of the cooled state's energy. In that state the Mn–Mn pairs at 6.20 Å that are opposed in this order have a mean cosine of −0.29, and the Mn–Mn pairs at 9.26 Å that are parallel in this order have a mean cosine of +0.14.", "In a classical Monte Carlo (UppASD) the cooled state orders at 25 K, against 37 K in mean field. Since that state isn't the collinear order that was calculated, neither of its temperatures is given as a value. The order's stiffness depends on distant couplings, which stand in for all longer ones, so the Monte Carlo's figure is rough."]}, "run_times": {"this_property": ["r²SCAN+U+rVV10 single point, 14 runs (spin-polarised): from 8 s (18 atoms, 45 k-points) to 69 s (36 atoms, 30 k-points) on 16 vCPUs, summing to 7.8 min.", "UppASD, classical Heisenberg Monte Carlo temperature scan with the model's ground state (2 spins and 20 couplings per cell, supercells of some thousands of spins): 1.8 min on 16 vCPUs (Intel Xeon).", "Together these used 2.6 vCPU-hours."]}}